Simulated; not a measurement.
{"property": "core-level binding energies and their shifts (XPS)", "surface": "Ru(0001), with a quarter layer of O in hcp hollows (2×2)", "species": "Ru(chd)(CO)3 (tricarbonyl(1,3-cyclohexadiene)ruthenium), adsorbed whole. Its Ru is bonded to 3 Ru of the surface; 3 of its C are each bonded to 3 Ru of the surface; 3 of its O are each bonded to 1 Ru of the surface.", "structure_from": "r²SCAN+rVV10 in our DFT code relaxed it, after a search with a learned potential. It's the lowest structure found in which the adsorbate stays whole, and its reactions, which may lead lower, weren't searched for. In that functional it lies at -3.80 eV from the clean slab and the free adsorbate.", "series": ["Core levels after adsorption of compounds of Ru on Ru(0001), with a quarter layer of O in hcp hollows (2×2), changing the ligands", "Core levels after adsorption of Ru(chd)(CO)3 on metals with adsorbed O, changing the metal, with its usual cover of O", "Core levels after adsorption of Ru(chd)(CO)3 on the metals, nitrides and oxides that meet in selective deposition, changing the surface", "Core levels after adsorption of Ru(chd)(CO)3 on Ru(0001), changing how the surface is ended"], "slab": "The slab was cut from the bulk crystal, with 4 atomic layers. The lowest 2 are held at the bulk's places. Here its cell has 65 Ru, 7 O, 9 C and 8 H in all, on 1.01 nm², which makes 0.99 of the added species per nm².", "definition": "A binding energy is the energy that takes one electron out of that atom's core shell, with the other electrons relaxed and the nuclei held, as in the main line of an X-ray photoelectron spectrum (XPS). It counts from the Fermi level. For a shift from a gas, the clean face's work function is added. A shift is this line less the other, so that a positive one is a higher binding energy. Its initial-state part is the change in the depth of the shell's Kohn–Sham level without a hole, and its final-state part is the rest, which is negative where the hole is better screened. Satellites, multiplets and vibrations are left out.", "method": "Plane-wave PAW DFT in VASP 6.6.1, in r²SCAN, RPBE and PBEsol, all on that one structure, with a cutoff of 450 eV, real-space projectors, Gaussian smearing of 0.15 eV, a shifted 3×3 mesh, and the Coulomb kernel cut off across the vacuum. The PAW files are Ru, O, C and H. Each energy is the difference of two self-consistent total energies, with and without the hole (ΔSCF). The hole is spherical and has no spin, and the rest of the core is frozen. The runs have no spin. The electron goes to the Fermi level. Our own classical correction, for a charge and its mirror image with the calculated dipole, takes out the repulsion of the hole's periodic images. Charges are Bader's, from critic2, and count the hole's own. They're only a rough guide to a shift, since a hole makes its atom's basin swell, and the border between two atoms of one element moves easily. So a species' gain of Bader electrons overstates what the hole draws from the slab, most of all where its atom is bonded to the surface. A bond here is a distance within about 0.4 Å of the sum of two covalent radii.", "scale": "The calculation gives only differences, so each functional is made to match one measured line of each element, which no shift depends on: Ru 3d5/2 at 280 eV from the Fermi level in ruthenium (as given by the X-Ray Data Booklet); O 1s at 539.9 eV in H2O gas (as given by Ozaki et al., 2016); C 1s at 290.84 eV in CH4 gas (as given by Wang and Chong, 2025).", "known_errors": "Our lab check was on faces of metals, clean and with atoms or small molecules. r²SCAN missed 19 measured shifts of the substrate's own top atoms by 0.07 eV on average, or 20% of their mean size (RPBE by 0.06 eV and PBEsol by 0.06 eV), and by 0.1 at most, and had the right sign in 15 of the 15 of 0.2 eV or more. It missed 34 binding energies by 0.20 eV on average, or 0.05% (RPBE by 0.26 eV and PBEsol by 0.27 eV), and by 0.7 at most. In a change of those from one species or surface to another it missed by 0.29 eV, or 23% of the changes' mean size. That met our own marks. It had no case like this one, with such a species on this sort of substrate, so these values' errors may be larger. A transition metal's own line in a compound is less sure: r²SCAN missed 6 measured shifts of Ti, Cr, Fe and Co between gases by 0.45 eV on average, or 18% (HSE06 by 0.30 eV). On the molecules by which we chose the PAW files, r²SCAN's shifts differed on average from those of all-electron PySCF, whose whole core relaxes, by 0.34 eV for Ru (5%; 3 molecules; 0.07 eV in the final-state part alone), 0.03 eV for O (2%; 8 molecules; 0.05 eV in the final-state part alone) and 0.05 eV for C (1%; 10 molecules; 0.03 eV in the final-state part alone). In tests on Al, Cu or Ru, a line moved by 0.02 eV on average and 0.07 at most with the holes twice as far apart, at the same coverage (6 holes, in PBEsol); by 0.01 eV on average and 0.02 at most with a finer k-mesh (6 holes, in PBEsol); by 0.04 eV on average and 0.14 at most with a cutoff of 600 eV and exact projectors (6 holes, in r²SCAN). At the top of a tall species the holes' distance moved one by 0.11 eV. No thicker slab of a metal was tested. No shift of a surface species from a free molecule was checked against measurements, and such a one also has the error of the face's vacuum level. The lines are for this coverage, and include the field of the species in the other cells. In three PBEsol tests outside metals, a quarter of the coverage moved a line by 0.14 to 0.37 eV, or 14 to 27% of the species' change to the vacuum level. A line also depends on its structure: bonds 0.02 Å shorter moved one molecule's Hf 4f by 0.22 eV.", "substrate": {"about": "Its own lines are of a hole in a supercell of 96 atoms of the bulk crystal, at the slab's calculated lattice. The scales' crystals have lattices of their own, so even a pure metal's line can differ a little from the one that sets its scale.", "binding_energy_eV": {"Ru 3d5/2": {"r²SCAN": 279.99, "RPBE": 280.0, "PBEsol": 279.99}}, "clean_face's_work_function_eV": {"r²SCAN": 5.21, "RPBE": 5.02, "PBEsol": 5.3}, "work_function_with_the_species_in_r²SCAN_eV": 4.25}, "lines": [{"line": "Ru 3d5/2", "atom": "Ru1", "which_is": "Ru in Ru(chd)(CO)3, bonded to 7 C, and to 3 Ru of the surface", "atoms_like_it_with_itself": 1, "bond_lengths_ang": {"C": "1.95 to 2.24", "surface Ru": [2.72, 2.72, 2.74]}, "height_over_the_clean_face's_outermost_heavy_atom_ang": 1.3, "binding_energy_eV": {"r²SCAN": 280.71, "RPBE": 280.68, "PBEsol": 280.61}, "shifts": [{"from": "the substrate's own line", "eV": {"r²SCAN": 0.71, "RPBE": 0.69, "PBEsol": 0.61}, "initial-state_part_in_r²SCAN_eV": 0.19, "final-state_part_in_r²SCAN_eV": 0.52}, {"from": "free Ru(chd)(CO)3's Ru bonded to 7 C", "eV": {"r²SCAN": -1.5, "RPBE": -1.52, "PBEsol": -1.33}, "initial-state_part_in_r²SCAN_eV": 0.91, "final-state_part_in_r²SCAN_eV": -2.41}], "in_r²SCAN": {"bader_charge_without_and_with_the_hole_e": [0.7, 0.29], "species'_gain_of_bader_electrons_with_the_hole": 0.94, "correction_for_the_hole's_images_already_included_eV": -0.01}}, {"line": "O 1s", "atom": "O2", "which_is": "O in Ru(chd)(CO)3, bonded to C, and to Ru of the surface", "atoms_like_it_with_itself": 3, "bond_lengths_ang": {"C": [1.24], "surface Ru": [2.15]}, "height_over_the_clean_face's_outermost_heavy_atom_ang": 0.9, "binding_energy_eV": {"r²SCAN": 531.07, "RPBE": 531.09, "PBEsol": 531.23}, "shifts": [{"from": "free Ru(chd)(CO)3's O bonded to C", "eV": {"r²SCAN": -2.9, "RPBE": -2.89, "PBEsol": -2.66}, "initial-state_part_in_r²SCAN_eV": 0.05, "final-state_part_in_r²SCAN_eV": -2.95}], "in_r²SCAN": {"bader_charge_without_and_with_the_hole_e": [-1.12, -0.74], "species'_gain_of_bader_electrons_with_the_hole": 0.85, "range_of_the_like_atoms'_initial-state_shifts_from_this_one_eV": [-0.01, 0.14], "correction_for_the_hole's_images_already_included_eV": 0.0}}, {"line": "C 1s", "atom": "C3", "which_is": "C in Ru(chd)(CO)3, bonded to O and Ru, and to 3 Ru of the surface", "atoms_like_it_with_itself": 3, "bond_lengths_ang": {"O": [1.24], "Ru": [2.0], "surface Ru": [2.17, 2.19, 2.22]}, "height_over_the_clean_face's_outermost_heavy_atom_ang": 0.5, "binding_energy_eV": {"r²SCAN": 285.47, "RPBE": 285.47, "PBEsol": 285.67}, "shifts": [{"from": "free Ru(chd)(CO)3's C bonded to O and Ru", "eV": {"r²SCAN": -2.37, "RPBE": -2.25, "PBEsol": -2.07}, "initial-state_part_in_r²SCAN_eV": 0.77, "final-state_part_in_r²SCAN_eV": -3.14}], "in_r²SCAN": {"bader_charge_without_and_with_the_hole_e": [0.49, -0.21], "species'_gain_of_bader_electrons_with_the_hole": 1.08, "range_of_the_like_atoms'_initial-state_shifts_from_this_one_eV": [0.0, 0.09], "correction_for_the_hole's_images_already_included_eV": 0.0}}, {"line": "C 1s", "atom": "C4", "which_is": "C in Ru(chd)(CO)3, bonded to H, 2 C and Ru", "atoms_like_it_with_itself": 4, "bond_lengths_ang": {"H": [1.09], "C": [1.42, 1.51], "Ru": [2.24]}, "height_over_the_clean_face's_outermost_heavy_atom_ang": 3.0, "binding_energy_eV": {"r²SCAN": 283.91, "RPBE": 283.99, "PBEsol": 284.1}, "shifts": [{"from": "free Ru(chd)(CO)3's C bonded to H, 2 C and Ru (the one at 290.13 eV in r²SCAN, 1.43, 1.51 and 2.22 Å from its heavy neighbours)", "eV": {"r²SCAN": -1.01, "RPBE": -1.06, "PBEsol": -0.89}, "initial-state_part_in_r²SCAN_eV": 1.01, "final-state_part_in_r²SCAN_eV": -2.02}], "in_r²SCAN": {"bader_charge_without_and_with_the_hole_e": [-0.1, -1.16], "species'_gain_of_bader_electrons_with_the_hole": 0.82, "range_of_the_like_atoms'_initial-state_shifts_from_this_one_eV": [-0.01, 0.34], "correction_for_the_hole's_images_already_included_eV": -0.05}}, {"line": "C 1s", "atom": "C5", "which_is": "C in Ru(chd)(CO)3, bonded to 2 H and 2 C", "atoms_like_it_with_itself": 2, "bond_lengths_ang": {"H": [1.09, 1.1], "C": [1.51, 1.53]}, "height_over_the_clean_face's_outermost_heavy_atom_ang": 3.7, "binding_energy_eV": {"r²SCAN": 284.67, "RPBE": 284.75, "PBEsol": 284.75}, "shifts": [{"from": "free Ru(chd)(CO)3's C bonded to 2 H and 2 C", "eV": {"r²SCAN": -0.71, "RPBE": -0.75, "PBEsol": -0.61}, "initial-state_part_in_r²SCAN_eV": 0.78, "final-state_part_in_r²SCAN_eV": -1.49}], "in_r²SCAN": {"bader_charge_without_and_with_the_hole_e": [0.04, -1.06], "species'_gain_of_bader_electrons_with_the_hole": 0.75, "correction_for_the_hole's_images_already_included_eV": -0.18}}, {"line": "Ru 3d5/2", "atom": "Ru6", "which_is": "surface Ru bonded to O and 9 Ru, and to 2 C and Ru of the species", "atoms_like_it_with_itself": 3, "bond_lengths_ang": {"O": [2.05], "Ru": "2.69 to 2.81", "species C": [2.22, 2.26], "species Ru": [2.72]}, "height_over_the_clean_face's_outermost_heavy_atom_ang": -1.0, "binding_energy_eV": {"r²SCAN": 280.2, "RPBE": 280.21, "PBEsol": 280.2}, "shifts": [{"from": "the substrate's own line", "eV": {"r²SCAN": 0.2, "RPBE": 0.21, "PBEsol": 0.21}, "initial-state_part_in_r²SCAN_eV": 0.23, "final-state_part_in_r²SCAN_eV": -0.03}], "in_r²SCAN": {"bader_charge_without_and_with_the_hole_e": [0.35, 0.03], "correction_for_the_hole's_images_already_included_eV": 0.0}}, {"line": "Ru 3d5/2", "atom": "Ru7", "which_is": "surface Ru bonded to 9 Ru, and to O and C of the species", "atoms_like_it_with_itself": 3, "bond_lengths_ang": {"Ru": "2.55 to 2.75", "species O": [2.15], "species C": [2.16]}, "height_over_the_clean_face's_outermost_heavy_atom_ang": -1.2, "binding_energy_eV": {"r²SCAN": 279.83, "RPBE": 279.84, "PBEsol": 279.85}, "shifts": [{"from": "the substrate's own line", "eV": {"r²SCAN": -0.17, "RPBE": -0.15, "PBEsol": -0.14}, "initial-state_part_in_r²SCAN_eV": -0.15, "final-state_part_in_r²SCAN_eV": -0.02}], "in_r²SCAN": {"bader_charge_without_and_with_the_hole_e": [0.19, -0.13], "correction_for_the_hole's_images_already_included_eV": 0.0}}], "agreement_of_the_functionals": {"shifts_whose_sign_they_agree_on": 8, "shifts_whose_sign_they_disagree_on": 0, "their_mean_span": "0.15 eV, or 12% of the shifts' mean size"}, "clean_face's_top_atoms'_binding_energies_in_r²SCAN_eV": ["O bonded to 3 Ru, 0.0 Å deep: 530.12", "Ru bonded to O and 9 Ru, 1.1 Å deep: 280.10", "Ru bonded to 9 Ru, 1.2 Å deep: 279.49", "Ru bonded to 12 Ru, 3.2 Å deep: 280.20"], "structure": {"about": "In Å, with z along the outward normal. The atoms with lines are numbered, and the rest of the species and the slab's nearest atoms follow.", "cell_ang": [[10.788, 0.0, 0.0], [-5.394, 9.343, 0.0], [0.0, 0.0, 23.0]], "atoms": ["Ru1 0.00 0.00 0.00", "O2 0.00 2.97 -0.37", "C3 0.04 1.82 -0.82", "C4 0.19 -1.42 1.72", "C5 -1.95 -0.30 2.39", "Ru6 0.02 -1.54 -2.24", "Ru7 2.76 -1.56 -2.51", "C -1.15 -1.61 2.38", "C 0.96 -0.24 1.94", "C 0.21 0.97 1.94", "C -1.18 0.81 1.72", "H -2.18 0.01 3.42", "H -2.91 -0.44 1.88", "H -0.99 -1.99 3.39", "H -1.70 -2.39 1.84", "H 0.74 -2.32 1.47", "H 2.04 -0.24 1.95", "H 0.70 1.94 1.95", "H -1.75 1.70 1.46", "C -1.55 -0.91 -0.75", "O -2.57 -1.49 -0.37", "C 1.59 -0.87 -0.83", "O 2.58 -1.47 -0.37", "O 0.03 -3.32 -1.23", "Ru -2.71 -1.56 -2.51", "Ru 0.02 3.18 -2.51", "Ru 1.39 0.81 -2.22", "Ru -1.32 0.79 -2.25", "Ru 4.10 -0.75 -4.53", "Ru 2.73 -3.13 -4.53", "Ru 1.33 -0.73 -4.50", "Ru 5.42 -1.45 -2.45", "Ru 3.99 -3.92 -2.45", "Ru -1.27 -0.74 -4.50", "Ru 1.45 -3.95 -2.45", "Ru 4.17 0.77 -2.44", "Ru 0.03 -3.09 -4.56", "Ru -1.39 -3.94 -2.45", "O 2.54 -7.66 -1.23", "O 2.93 1.69 -1.22", "O -5.36 -3.10 -1.32", "Ru 2.70 -6.12 -2.45", "Ru 6.68 0.77 -2.45", "Ru -2.64 -6.11 -2.45", "Ru -3.94 -3.92 -2.45"]}, "run_times": ["the ground state of a slab in VASP, in PBEsol and then RPBE and then r²SCAN (89 atoms): 2,239 s on 16 vCPUs (AMD EPYC).", "a core hole of a slab in VASP, in PBEsol and then RPBE and then r²SCAN, 7 runs (89 atoms): 1,225 to 2,770 s each on 16 vCPUs (AMD EPYC)."]}